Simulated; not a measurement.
{"formula": "BaScSn", "space_group": "P4/nmm", "property": "magnetic ordering temperature, exchange couplings and magnons", "method": {"name": "r²SCAN linear response, with a classical Monte Carlo", "program": "The DFT code and UppASD 6.0.2"}, "notes": ["These values belong to the calculated collinear order, which may well not be the real one, and another order would have others.", "The spins are turned slightly, with all the electrons free to relax, and the energy is mapped on E = −Σ J e·e over pairs of unit vectors, so a positive J favours parallel spins.", "The Curie–Weiss temperature is much rougher than an ordering temperature, and can have the wrong sign where couplings compete.", "A coupling's neighbours are the number of such pairs that an atom of its first site has, on average.", "The values leave out spin–orbit coupling.", "The remaining notes are on the crystal's structure and ground state.", "r²SCAN can give a metal moments that are too large, or that the real one lacks, and can choose the wrong order."], "caution": "Some of these results are doubtful; see the notes after them.", "values": {"neel_temperature_K": 308, "mean_field_temperature_K": 564, "curie_weiss_temperature_K": 514, "model_keeps_the_order": true, "magnon_bandwidth_meV": 541, "fastest_magnon_speed_km_per_s": 21, "mean_spins_with_what_they_induce_μB": {"Sc": 0.88}, "chief_couplings": [{"pair": "Sc–Sc", "distance_Å": 3.43, "neighbours": 4, "spins": "parallel", "J_meV": 32.9}, {"pair": "Sc–Sc", "distance_Å": 4.86, "neighbours": 4, "spins": "parallel", "J_meV": 8.3}, {"pair": "Sc–Sc", "distance_Å": 6.87, "neighbours": 4, "spins": "parallel", "J_meV": -2.3}, {"pair": "Sc–Sc", "distance_Å": 7.68, "neighbours": 8, "spins": "parallel", "J_meV": -2.1}, {"pair": "Sc–Sc", "distance_Å": 9.42, "neighbours": 8, "spins": "opposed", "J_meV": -0.48}]}, "structure": {"origin_choice": 2, "cell": {"a": 4.856, "c": 8.777}, "sites": [["Ba", "2c", 0.25, 0.25, 0.3446], ["Sc", "2a", 0.75, 0.25, 0], ["Sn", "2c", 0.25, 0.25, 0.7903]], "relaxed_in": "r²SCAN", "starting_structure": "a calculated one from the Alexandria database"}, "ground_state": {"method": "r²SCAN", "program": "dft", "energy_above_hull_meV_per_atom": 17, "magnetic_order": "antiferromagnetic"}, "notes_on_the_results": {"notes": ["In this calculation it is a metal. The moment on Ba (0.13 μB) counts as induced, and not as a spin. Induced moments are by Hirshfeld's partitioning.", "All of one atom's couplings add up to: Sc +146 meV. In such a sum each counts as positive where it favours this order. The model fades them out between 12 and 24 Å, and each sum is of the faded ones, though the chief couplings are given whole. In the model, parallel spins lie 6.4 meV per spin above this order, with the structure held.", "In the model this order is stable against every small turn, so no spiral, canting or other order lies lower.", "Moments this small change their size as they turn, which the model leaves out, so the temperatures may be wrong by a factor of two or more.", "The magnons are from linear spin-wave theory without anisotropy. The higher magnons would be broadened by the electrons' spin flips. The model holds these small moments at a fixed size, so its magnons may be far off.", "The response is on a k-mesh of 200 points, with a smearing of 0.1 eV.", "A metal's distant couplings converge slowly. In our test on 142 metals of up to 16 atoms, by the force theorem, a k-mesh 1.5 times as fine, with the couplings faded out by 36 Å, changed the mean-field temperature by a median 1%. It changed those stiffnesses and magnon speeds that we would give as values by a median 3%, and one in ten by over 14%, and it reversed the order's stability against small turns in 9 of the metals."]}, "run_times": {"this_property": ["r²SCAN single point (12 atoms, 32 k-points, spin-polarised, light settings): 12 s on 4 vCPUs (AMD EPYC).", "r²SCAN single point with exchange couplings (12 atoms, 200 k-points, spin-polarised): 4.2 min on 16 vCPUs (Intel Xeon).", "UppASD, classical Heisenberg Monte Carlo temperature scan with the model's ground state and spin waves (4 spins and 1,112 couplings per cell, supercells of some thousands of spins): 8.8 min on 2 vCPUs (AMD EPYC).", "Together these used 86 vCPU-minutes."]}}